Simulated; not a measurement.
{"title": "Selective deposition: binding and first reactions of Ge₂H₆ [digermane] on Si(100)-(2×1), with one H on each dimer atom", "notation": "A star marks what is bound to the surface. GeH₃ is germyl.", "series": [{"series": "Selective deposition: Ge₂H₆ [digermane] on each surface", "what_changes": "the surface"}, {"series": "Selective deposition: each precursor on Si(100)-(2×1), with one H on each dimer atom", "what_changes": "the precursor"}], "method": {"slab": "The slab was cut from the bulk crystal, with 7 atomic layers and an H-capped back. The lowest 2 layers and their H are held. For this record DFT relaxed all but the 32 held atoms of the slab's 80 (Si₅₆H₂₄), in a periodic cell of 10.87 by 10.87 Å at 90° (1.18 nm²) that is 30 Å high.", "dft": "Plane-wave PAW DFT, with a cutoff of 510 eV (around which the plane waves fade out), a 2×2 mesh of k-points shifted from Γ by 0.5 and 0.5 of a step, Gaussian smearing of 0.01 eV and a dipole correction. Each gas is one molecule in a box, at the same cutoff. Structures were converged on r²SCAN+rVV10's own forces, to 0.03 eV/Å unless a doubt says otherwise, by our optimiser, in which a learned potential only chooses the next point. Each energy is then a single point with a search for lower electronic states, magnetic ones included. The values in HSE06-D3(BJ), optB88-vdW, rev-vdW-DF2 and ωB97M-V are such single points on r²SCAN+rVV10's structures, and not those methods' own minima or saddles.", "search_for_poses": "Poses of the whole molecule were proposed by the learned potential PET-MAD-S 1.6.0 and another learned potential, from 240 starts and by brief heating. DFT relaxed 6 of the lowest. The bound state is the lowest that stayed whole, of those and of the reactions' own starts, and a lower one may exist.", "search_for_reactions": "The sorts of reaction were chosen by rule, from the molecule's groups and the face's sites. Each was searched with the potential PET-MAD (PET-MAD-S 1.6, learned from r²SCAN without spin), with D3(BJ) added, from many docked starts at a few sites of each kind and from the lowest poses, by climbing from half-made bonds and by driving them. A second search with a learned potential proposed further paths. DFT followed the likeliest paths of the likeliest sorts, going by their tops and by how firmly their products are held. A product is its own path's, and a lower one may lie at another site. A saddle has a negative curvature in DFT, and was followed down on both sides. No barrier was searched for between the gas, the bound state and a path's own start. A lower path, or another reaction altogether, may exist.", "warnings": "The optimiser's points go through the program's interface for dynamics, which can warn of a trajectory's energy whenever the search jumps to an unrelated structure. A real change of electronic state at a given structure shows against its single point, and is then listed as a doubt.", "states": "All of these are r²SCAN+rVV10's, unless a key names another method. An atom's number is its place in the cell, and a bonded neighbour is any atom within about 1.3 times the sum of the covalent radii, which at a saddle can be a mere contact. Energies count from the surface before the step, with any arriving gas far away. An imaginary wavenumber is from DFT's curvature along a direction that the optimiser's model gave, so its size is a lower limit. Bader's charges are left out where their basins were doubtful, and on a slab with covalent bonds between like atoms, where their signs can mislead. Löwdin's are on another scale, and are too positive by the electrons that their orbitals miss, as their mean shows. A slab's gap and edges are those of the whole thin slab at its k-points, surface states and underside included, so they aren't the material's own. Those points omit Γ, so they can overstate even the slab's gap, and serve only to compare states. Where a molecule has no bound empty level, its LUMO is a state of its box. The dipole is the whole cell's, and is positive where its positive end is on top. Lists of vibrations hold the other atoms still, and so can give a smaller imaginary one. Positions are those of the molecule and the atoms that hold it, with the vacuum along +z."}, "known_errors": ["This method's transition states missed our check against measurements: r²SCAN+rVV10 put 18 of 19, mostly of small molecules on silicon and metals, lower against the gas than experiments do, and was off by 0.38 eV on average (76% of their mean size, or 3.7 decades in a rate at 250 °C), and rev-vdW-DF2 by 0.30 eV (59%). A second check judged r²SCAN+rVV10's mean errors by pass marks that we fixed beforehand. Its measurements are mostly of small molecules, and its desorptions mostly of weakly bound ones, near 200 K. The 55 free-energy barriers to desorption from metals were 22% off, mostly too high, which passes, but is no better than guessing one value for all (rev-vdW-DF2 was 30% off, mostly too low, and misses). Without Au and Ag r²SCAN+rVV10's error is 32%, which would miss. The 31 on bare oxides and graphite were 18% off, which passes (rev-vdW-DF2 was 29% off, and misses). The 20 prefactors of desorption were 1.5 decades off, mostly too high, which only just passes, but is no better than guessing one value for all. The 16 free-energy barriers to a first reaction on metals were 26% off, mostly too low, which misses (rev-vdW-DF2 was 26% off, mostly too low, and misses). The 14 free-energy barriers to a layer's decomposition on metals were 51% off, mostly too high, which misses, and is no better than guessing one value for all (rev-vdW-DF2 was 50% off, and misses). The worst was four times too high, in a perfect layer that left its fragments no free site, and 3 more layers gave no value. The 10 chances that a precursor reacts at a collision were 4.2 decades off, too high in 8, which misses, and is no better than guessing one value for all (rev-vdW-DF2 was 4.0 decades off, too high in 8, and misses). About half of those references are our estimates from the dose that saturates a face, whereas the calculation is for its best site. The 12 chances that H₂ or CH₄ reacts at a collision with a metal were 1.6 decades off, too high in 12, which passes (rev-vdW-DF2 was 1.0 decades off, too high in 10, and passes). The 43 full layers' densities were 27% off, which misses. On metals the outcome was right for 42 of 43 molecules that react on heating, and 18 of 27 that leave whole, which misses. Another 5 of its slowest cases hadn't ended. No rate was checked for a precursor of Mo, Ru or Hf, on a native oxide, or for any precursor on a layer.", "In r²SCAN+rVV10, 39 bound states moved by 0.02 eV on average (1% of the binding), and by 0.2 eV at most. The tops of 34 fastest reactions moved by 0.11 eV (11% of the barrier): four were lower by 0.1 to 0.5 eV, and three were higher, the worst by 0.8 and 1.2 eV. Once a slower reaction's top fell by 0.5 eV, which made it the fastest. Both searches share their potentials and their rules for sites, so they can miss the same path.", "Outside the rates, energies are electronic ones, extrapolated to no smearing, with no zero-point, thermal or entropy terms and no spin–orbit coupling. They hold for this slab and coverage, and the slab's size wasn't varied for this case.", "The face is one ideal slab, without steps, defects or impurities other than any that its description names, and it carries one such molecule in each cell.", "These are calculated steps on ideal slabs, and no forecast of whether or where a film grows, even where the methods agree. A rule that we built on such steps called 22 of 50 published cases of selective deposition rightly (44%), where always saying “no selectivity” gets 25.", "Our H-terminated Si(100) is taken to keep all its H, but a dimer's loss of H₂ costs only 2.2 eV on average in r²SCAN+rVV10. So a hot face has some bare dimers, whose reactions are left out, and can outweigh those that are given."], "doubts": ["This is the flat monohydride, whereas a wafer that was last cleaned in HF is rougher and richer in H."], "binding": {"value": {"quantity": "adsorption energy, which is negative where it binds. With its sign turned it's the barrier to desorption, if none lies in the way of adsorption", "eV": {"r²SCAN+rVV10": -0.35, "HSE06-D3(BJ)": -0.54, "optB88-vdW": -0.46, "rev-vdW-DF2": -0.35, "ωB97M-V": -0.5}, "agreement": "The slab's 5 methods with dispersion agree on the sign, and span 0.19 eV, or 54% of r²SCAN+rVV10's value."}, "relaxed_poses_above_the_lowest_in_r²SCAN+rVV10_eV": "0.00, 0.00, 0.05, 0.05, 0.05, 0.08. These are the relaxations' own energies, before any search for a lower magnetic state.", "held_by": "no bond or hydrogen bond, going by distances", "shortest_distances_Å": {"its Ge to the face's H": 2.88}, "states": {"the surface alone": {"bonded_neighbours_Å": {"H77": "Si53 1.49"}, "loewdin_charges_e": {"H77": -0.04, "mean of all atoms": 0.04}, "gap_eV": {"r²SCAN+rVV10": 1.69, "HSE06-D3(BJ)": 2.12}, "band_edges_from_the_vacuum_eV": {"r²SCAN+rVV10": {"highest_filled": -5.24, "lowest_empty": -3.56}, "HSE06-D3(BJ)": {"highest_filled": -5.49, "lowest_empty": -3.37}}, "dipole_e_Å": 0.04}, "the free molecule": {"bonded_neighbours_Å": {"Ge81": "H82 1.52, H83 1.52, H84 1.52, Ge85 2.40", "Ge85": "H87 1.52, H88 1.52, H86 1.52, Ge81 2.40"}, "loewdin_charges_e": {"Ge81": 0.28, "Ge85": 0.28, "mean of all atoms": 0.04}, "homo_lumo_gap_eV": {"r²SCAN+rVV10": 6.99, "HSE06-D3(BJ)": 7.17}}, "the bound molecule": {"bonded_neighbours_Å": {"H77": "Si53 1.49", "Ge81": "H82 1.53, H83 1.53, H84 1.53, Ge85 2.41", "Ge85": "H86 1.53, H87 1.53, H88 1.53, Ge81 2.41"}, "loewdin_charges_e": {"H77": -0.07, "Ge81": 0.25, "Ge85": 0.25, "mean of all atoms": 0.04}, "gap_eV": {"r²SCAN+rVV10": 1.68, "HSE06-D3(BJ)": 2.11}, "dipole_e_Å": 0.05}}, "vibrations": {"method": "r²SCAN+rVV10, harmonic, with imaginary wavenumbers written as negative", "moving_atoms": "H6Ge2", "zero_point_energy_less_the_reactants_eV": 0.03, "wavenumbers_per_cm": [2142, 2135, 2134, 2126, 2112, 2104, 895, 893, 881, 878, 840, 742, 550, 546, 418, 411, 265, 205, 195, 52, 48, 39, 34, 24]}, "positions_Å": "Si53 -3.26 5.97 14.93; H77 -2.93 5.64 16.35; Ge81 -0.51 4.93 17.74; H82 0.76 4.44 18.44; H83 -1.00 6.19 18.44; H84 -0.13 5.30 16.30; Ge85 -2.21 3.23 17.74; H86 -3.47 3.73 18.44; H87 -1.72 1.97 18.45; H88 -2.58 2.85 16.31"}, "reactions": [{"sort": "scission of its Ge–H bond", "equation": "Ge₂H₆ → GeH₂(GeH₃)* + H*, opening one of the face's Si–Si bonds", "reacting_bonds": {"where_the_path's_search_began": "with the molecule's Ge brought to a SiH bonded to three Si, and its H to a SiH bonded to three Si, across the bond between those", "bonds_to_form": ["Ge81–Si49", "H82–Si52"], "bonds_to_break": ["Ge81–H82", "Si49–Si52"]}, "outcome": "One saddle was found on the path.", "values": [{"quantity": "barrier, from the bound molecule to the highest saddle", "eV": {"r²SCAN+rVV10": 2.25, "HSE06-D3(BJ)": 2.23, "optB88-vdW": 2.13, "rev-vdW-DF2": 2.09, "ωB97M-V": 2.64}, "agreement": "The slab's 5 methods with dispersion span 0.55 eV, or 24% of r²SCAN+rVV10's value."}, {"quantity": "energy of the highest saddle, from the reactants apart", "eV": {"r²SCAN+rVV10": 1.9, "HSE06-D3(BJ)": 1.69, "optB88-vdW": 1.67, "rev-vdW-DF2": 1.75, "ωB97M-V": 2.14}, "agreement": "The slab's 5 methods with dispersion agree on the sign, and span 0.47 eV, or 25% of r²SCAN+rVV10's value."}, {"quantity": "reaction energy with all the products on the surface, from the reactants apart", "eV": {"r²SCAN+rVV10": -0.49, "HSE06-D3(BJ)": -0.68, "optB88-vdW": -0.65, "rev-vdW-DF2": -0.5, "ωB97M-V": -0.61}, "agreement": "The slab's 5 methods with dispersion agree on the sign, and span 0.19 eV, or 39% of r²SCAN+rVV10's value."}], "states": [{"state": "the path's start", "is": "a minimum", "energy_eV": -0.3, "lengths_Å": {"Ge81–Si49": 4.08, "H82–Si52": 3.6, "Ge81–H82": 1.53, "Si49–Si52": 2.41}, "bonded_neighbours_Å": {"Si49": "H73 1.49, Si48 2.35, Si41 2.36, Si52 2.41", "Si52": "H76 1.49, Si43 2.36, Si44 2.36, Si49 2.41", "Ge81": "H83 1.52, H84 1.53, H82 1.53, Ge85 2.41", "H82": "Ge81 1.53"}, "loewdin_charges_e": {"Si49": 0.15, "Si52": 0.15, "Ge81": 0.27, "H82": -0.06, "mean of all atoms": 0.04}, "gap_eV": {"r²SCAN+rVV10": 1.68, "HSE06-D3(BJ)": 2.11}, "dipole_e_Å": 0.05}, {"state": "the saddle", "is": "a saddle", "energy_eV": 1.9, "lengths_Å": {"Ge81–Si49": 2.77, "H82–Si52": 2.22, "Ge81–H82": 1.85, "Si49–Si52": 3.09}, "angles_deg": {"H82–Ge81–Si49": 35, "Si52–Si49–Ge81": 83, "Ge81–H82–Si52": 148, "Si49–Si52–H82": 31}, "imaginary_wavenumber_per_cm": 908, "bonded_neighbours_Å": {"Si49": "H73 1.52, H82 1.64, Si41 2.34, Si48 2.34, Ge81 2.77", "Si52": "H76 1.50, Si43 2.33, Si44 2.34", "Ge81": "H83 1.53, H84 1.53, H82 1.85, Ge85 2.41, Si49 2.77", "H82": "Si49 1.64, Ge81 1.85"}, "loewdin_charges_e": {"Si49": 0.36, "Si52": -0.06, "Ge81": 0.24, "H82": 0.02, "mean of all atoms": 0.04}, "gap_eV": {"r²SCAN+rVV10": 1.34, "HSE06-D3(BJ)": 1.68}, "dipole_e_Å": 0.27}, {"state": "the path's end", "is": "a minimum", "energy_eV": -0.49, "lengths_Å": {"Ge81–Si49": 2.38, "H82–Si52": 1.49, "Ge81–H82": 2.75, "Si49–Si52": 4.18}, "bonded_neighbours_Å": {"Si49": "H73 1.50, Si41 2.35, Si48 2.36, Ge81 2.38", "Si52": "H82 1.49, H76 1.49, Si43 2.34, Si44 2.35", "Ge81": "H83 1.53, H84 1.53, Si49 2.38, Ge85 2.41", "H82": "Si52 1.49"}, "loewdin_charges_e": {"Si49": 0.14, "Si52": 0.27, "Ge81": 0.14, "H82": -0.07, "mean of all atoms": 0.04}, "gap_eV": {"r²SCAN+rVV10": 1.74, "HSE06-D3(BJ)": 2.18}, "dipole_e_Å": 0.05}], "vibrations_at_its_top": {"method": "r²SCAN+rVV10, harmonic, with imaginary wavenumbers written as negative", "moving_atoms": "H7Ge2Si", "zero_point_energy_less_the_reactants_eV": -0.05, "wavenumbers_per_cm": [2159, 2153, 2131, 2117, 2083, 1961, 1608, 880, 871, 860, 842, 772, 731, 648, 556, 547, 483, 416, 386, 324, 275, 260, 180, 168, 129, 64, 45, 29, 22, -908]}, "positions_Å": {"the saddle": "Si41 4.17 6.77 13.71; Si43 4.03 1.43 13.75; Si44 6.71 4.12 13.75; Si48 1.41 3.97 13.69; Si49 2.77 5.39 14.97; Si52 4.94 3.19 14.98; H73 1.70 6.27 15.60; H76 5.45 2.67 16.30; Ge81 3.50 5.68 17.62; H82 3.71 4.67 16.09; H83 2.53 4.78 18.39; H84 4.94 5.33 18.03; Ge85 2.95 8.03 17.74; H86 4.05 8.77 18.50; H87 1.61 8.22 18.43; H88 2.87 8.55 16.31", "the path's end": "Si41 4.13 6.77 13.73; Si43 4.03 1.37 13.71; Si44 6.75 4.12 13.73; Si48 1.41 4.02 13.76; Si49 2.55 5.64 15.05; Si52 5.47 2.65 15.04; H73 1.47 6.67 15.20; H76 6.40 1.73 15.76; Ge81 3.26 5.37 17.31; H82 4.68 3.37 16.07; H83 2.72 4.11 17.97; H84 4.78 5.35 17.41; Ge85 2.43 7.34 18.43; H86 3.12 7.55 19.77; H87 0.93 7.22 18.65; H88 2.69 8.56 17.55"}}, {"sort": "exchange of its H with the face's Si–H", "equation": "Si–H* + Ge₂H₆ → Si–GeH₂(GeH₃)* + H₂", "reacting_bonds": {"where_the_path's_search_began": "at a SiH bonded to three Si, with that group's own hydrogen", "bonds_to_form": ["H80–H82", "Ge81–Si56"], "bonds_to_break": ["Si56–H80", "Ge81–H82"]}, "outcome": "One saddle was found on the path. The product has a lower form, which a learned potential found and DFT relaxed, and the way to it wasn't calculated. The reaction energy is that form's.", "doubts": ["Some of these results are doubtful; see the notes after them."], "clusters": "A value “on a cluster” is the slab's in ωB97M-V, plus the named method's less ωB97M-V's on H16Ge2Si4, which is cut from each structure around the reacting atoms, with H on its 8 cut bonds. A gas is its own cluster. Those runs are the DFT code's, all-electron and scalar-relativistic, with the functionals in x2c-TZVPPall with added diffuse functions, and with no counterpoise correction. CCSD(T) is on restricted Hartree–Fock orbitals, with a frozen core and frozen natural orbitals, in x2c-TZVPPall, and MP2 adds the step to x2c-QZVPPall with diffuse functions, without extrapolating. Whatever the cluster leaves out, such as most of a molecule's binding by dispersion, stays the hybrid's. As a test of the cut, the change from r²SCAN+rVV10 to ωB97M-V in the barrier differs by 0.07 eV between cluster and slab, or 3% of that value.", "values": [{"quantity": "barrier, from the bound molecule to the highest saddle", "eV": {"r²SCAN+rVV10": 2.33, "HSE06-D3(BJ)": 2.42, "optB88-vdW": 2.16, "rev-vdW-DF2": 2.09, "ωB97M-V": 2.9}, "agreement": "The slab's 5 methods with dispersion span 0.81 eV, or 35% of r²SCAN+rVV10's value."}, {"quantity": "energy of the highest saddle, from the reactants apart", "eV": {"r²SCAN+rVV10": 1.98, "CCSD(T) on a cluster": 2.37, "HSE06-D3(BJ)": 1.88, "optB88-vdW": 1.7, "rev-vdW-DF2": 1.74, "ωB97M-V": 2.4}, "agreement": "The slab's 5 methods with dispersion agree on the sign, and span 0.70 eV, or 35% of r²SCAN+rVV10's value."}, {"quantity": "reaction energy with the by-product in the gas, from the reactants apart", "eV": {"r²SCAN+rVV10": -0.44, "HSE06-D3(BJ)": -0.63, "optB88-vdW": -0.57, "rev-vdW-DF2": -0.49, "ωB97M-V": -0.44}, "agreement": "The slab's 5 methods with dispersion agree on the sign, and span 0.19 eV, or 43% of r²SCAN+rVV10's value."}], "notes": ["HSE06-D3(BJ)'s values are less sure, since the program warned of the saddle (dispersion reference change)."], "states": [{"state": "the saddle", "is": "a saddle", "energy_eV": 1.98, "lengths_Å": {"H80–H82": 0.89, "Ge81–Si56": 3.15, "Si56–H80": 1.89, "Ge81–H82": 1.88}, "angles_deg": {"Si56–H80–H82": 134, "Ge81–H82–H80": 118, "H80–Si56–Ge81": 50, "H82–Ge81–Si56": 55}, "imaginary_wavenumber_per_cm": 564, "bonded_neighbours_Å": {"Si56": "H80 1.89, Si47 2.35, Si48 2.37, Si51 2.42", "H80": "H82 0.89, Si56 1.89", "Ge81": "H83 1.56, H84 1.63, H82 1.88, Ge85 2.47", "H82": "H80 0.89, Ge81 1.88"}, "loewdin_charges_e": {"Si56": 0.17, "H80": -0.03, "Ge81": 0.14, "H82": 0.06, "mean of all atoms": 0.04}, "gap_eV": {"r²SCAN+rVV10": 1.65, "HSE06-D3(BJ)": 2.08}, "dipole_e_Å": 0.0}, {"state": "the settled product", "bonded_neighbours_Å": {"Si56": "H80 1.49, Si48 2.36, Si47 2.36, Si51 2.41", "H80": "Si56 1.49", "Ge81": "H82 1.53, H83 1.53, Si53 2.38, Ge85 2.40", "H82": "Ge81 1.53"}, "loewdin_charges_e": {"Si56": 0.15, "H80": -0.05, "Ge81": 0.14, "H82": -0.02, "mean of all atoms": 0.04}, "gap_eV": {"r²SCAN+rVV10": 1.69, "HSE06-D3(BJ)": 2.12}, "dipole_e_Å": 0.05}], "notes_on_the_results": {"doubts": ["Its path stops while the new Ge–Si bond is still long, and the product that is given is the finished one. No barrier between the two was searched for, so the rate is an upper limit."]}}, {"sort": "exchange of its GeH₃ with the face's Si–H", "equation": "Si–H* + Ge₂H₆ → Si–GeH₃* + GeH₄", "reacting_bonds": {"where_the_path's_search_began": "at a SiH bonded to three Si, with that group's own hydrogen", "bonds_to_form": ["H77–Ge85", "Ge81–Si53"], "bonds_to_break": ["Si53–H77", "Ge81–Ge85"]}, "outcome": "One saddle was found on the path. The product has a lower form, which a learned potential found and DFT relaxed, and the way to it wasn't calculated. The reaction energy is that form's.", "doubts": ["Some of these results are doubtful; see the notes after them."], "clusters": "A value “on a cluster” is the slab's in ωB97M-V, plus the named method's less ωB97M-V's on H16Ge2Si4, which is cut from each structure around the reacting atoms, with H on its 8 cut bonds. A gas is its own cluster. Those runs are the DFT code's, all-electron and scalar-relativistic, with the functionals in x2c-TZVPPall with added diffuse functions, and with no counterpoise correction. CCSD(T) is on restricted Hartree–Fock orbitals, with a frozen core and frozen natural orbitals, in x2c-TZVPPall, and MP2 adds the step to x2c-QZVPPall with diffuse functions, without extrapolating. Whatever the cluster leaves out, such as most of a molecule's binding by dispersion, stays the hybrid's. As a test of the cut, the change from r²SCAN+rVV10 to ωB97M-V in the barrier differs by 0.03 eV between cluster and slab, or 1% of that value.", "values": [{"quantity": "barrier, from the bound molecule to the highest saddle", "eV": {"r²SCAN+rVV10": 2.4, "HSE06-D3(BJ)": 2.45, "optB88-vdW": 2.25, "rev-vdW-DF2": 2.19, "ωB97M-V": 2.8}, "agreement": "The slab's 5 methods with dispersion span 0.61 eV, or 25% of r²SCAN+rVV10's value."}, {"quantity": "energy of the highest saddle, from the reactants apart", "eV": {"r²SCAN+rVV10": 2.05, "CCSD(T) on a cluster": 2.33, "HSE06-D3(BJ)": 1.9, "optB88-vdW": 1.79, "rev-vdW-DF2": 1.84, "ωB97M-V": 2.3}, "agreement": "The slab's 5 methods with dispersion agree on the sign, and span 0.51 eV, or 25% of r²SCAN+rVV10's value."}, {"quantity": "reaction energy with the by-product in the gas, from the reactants apart", "eV": {"r²SCAN+rVV10": -0.15, "HSE06-D3(BJ)": -0.26, "optB88-vdW": -0.19, "rev-vdW-DF2": -0.17, "ωB97M-V": -0.16}, "agreement": "The slab's 5 methods with dispersion agree on the sign, and span 0.11 eV, or 73% of r²SCAN+rVV10's value."}], "states": [{"state": "the saddle", "is": "a saddle", "energy_eV": 2.05, "lengths_Å": {"H77–Ge85": 1.72, "Ge81–Si53": 3.0, "Si53–H77": 1.78, "Ge81–Ge85": 2.86}, "angles_deg": {"Si53–H77–Ge85": 174, "Ge81–Ge85–H77": 58, "H77–Si53–Ge81": 54, "Ge85–Ge81–Si53": 73}, "imaginary_wavenumber_per_cm": 441, "bonded_neighbours_Å": {"Si53": "H77 1.78, Si44 2.36, Si45 2.37, Si50 2.43", "H77": "Ge85 1.72, Si53 1.78", "Ge81": "H83 1.56, H82 1.57, H84 1.60, Ge85 2.86", "Ge85": "H87 1.52, H86 1.52, H88 1.54, H77 1.72, Ge81 2.86"}, "loewdin_charges_e": {"Si53": 0.2, "H77": -0.09, "Ge81": 0.17, "Ge85": 0.38, "mean of all atoms": 0.04}, "gap_eV": {"r²SCAN+rVV10": 1.63, "HSE06-D3(BJ)": 2.07}, "dipole_e_Å": 0.1}, {"state": "the settled product", "bonded_neighbours_Å": {"Si53": "Si45 2.36, Si44 2.36, Si50 2.41, Ge81 2.37", "Ge81": "H84 1.53, H82 1.53, H83 1.53, Si53 2.37"}, "loewdin_charges_e": {"Si53": 0.04, "Ge81": 0.25, "mean of all atoms": 0.04}, "gap_eV": {"r²SCAN+rVV10": 1.7, "HSE06-D3(BJ)": 2.13}, "dipole_e_Å": 0.03}], "notes_on_the_results": {"doubts": ["Its path stops while the new Ge–Si bond is still long, and the product that is given is the finished one. No barrier between the two was searched for, so the rate is an upper limit."]}}, {"sort": "a swap of its GeH₃ for the hydrogen of the face's Si–H", "equation": "Si–H* + Ge₂H₆ → Si–GeH₃* + GeH₄", "reacting_bonds": {"where_the_path's_search_began": "at a SiH bonded to three Si", "bonds_to_form": ["Si55–Ge85", "Ge81–H79"], "bonds_to_break": ["Si55–H79"], "bonds_free_to_break_or_stay": ["Ge81–Ge85"]}, "outcome": "One saddle was found on the path. The product has a lower form, which a learned potential found and DFT relaxed, and the way to it wasn't calculated. The reaction energy is that form's.", "doubts": ["Some of these results are doubtful; see the notes after them."], "clusters": "A value “on a cluster” is the slab's in ωB97M-V, plus the named method's less ωB97M-V's on H16Ge2Si4, which is cut from each structure around the reacting atoms, with H on its 8 cut bonds. A gas is its own cluster. Those runs are the DFT code's, all-electron and scalar-relativistic, with the functionals in x2c-TZVPPall with added diffuse functions, and with no counterpoise correction. CCSD(T) is on restricted Hartree–Fock orbitals, with a frozen core and frozen natural orbitals, in x2c-TZVPPall, and MP2 adds the step to x2c-QZVPPall with diffuse functions, without extrapolating. Whatever the cluster leaves out, such as most of a molecule's binding by dispersion, stays the hybrid's. As a test of the cut, the change from r²SCAN+rVV10 to ωB97M-V in the barrier differs by 0.03 eV between cluster and slab, or 1% of that value.", "values": [{"quantity": "barrier, from the bound molecule to the highest saddle", "eV": {"r²SCAN+rVV10": 2.4, "HSE06-D3(BJ)": 2.44, "optB88-vdW": 2.26, "rev-vdW-DF2": 2.19, "ωB97M-V": 2.8}, "agreement": "The slab's 5 methods with dispersion span 0.61 eV, or 25% of r²SCAN+rVV10's value."}, {"quantity": "energy of the highest saddle, from the reactants apart", "eV": {"r²SCAN+rVV10": 2.05, "CCSD(T) on a cluster": 2.33, "HSE06-D3(BJ)": 1.9, "optB88-vdW": 1.79, "rev-vdW-DF2": 1.85, "ωB97M-V": 2.3}, "agreement": "The slab's 5 methods with dispersion agree on the sign, and span 0.51 eV, or 25% of r²SCAN+rVV10's value."}, {"quantity": "reaction energy with the by-product in the gas, from the reactants apart", "eV": {"r²SCAN+rVV10": -0.15, "HSE06-D3(BJ)": -0.26, "optB88-vdW": -0.19, "rev-vdW-DF2": -0.17, "ωB97M-V": -0.16}, "agreement": "The slab's 5 methods with dispersion agree on the sign, and span 0.11 eV, or 73% of r²SCAN+rVV10's value."}], "states": [{"state": "the saddle", "is": "a saddle", "energy_eV": 2.05, "lengths_Å": {"Si55–Ge85": 2.97, "Ge81–H79": 1.73, "Si55–H79": 1.78, "Ge81–Ge85": 2.85}, "angles_deg": {"H79–Si55–Ge85": 54, "Ge81–Ge85–Si55": 74, "Si55–H79–Ge81": 173, "Ge85–Ge81–H79": 57}, "imaginary_wavenumber_per_cm": 445, "bonded_neighbours_Å": {"Si55": "H79 1.78, Si42 2.36, Si47 2.37, Si54 2.43, Ge85 2.97", "H79": "Ge81 1.73, Si55 1.78", "Ge81": "H84 1.52, H82 1.52, H83 1.54, H79 1.73, Ge85 2.85", "Ge85": "H86 1.56, H87 1.57, H88 1.59, Ge81 2.85, Si55 2.97"}, "loewdin_charges_e": {"Si55": 0.2, "H79": -0.09, "Ge81": 0.38, "Ge85": 0.17, "mean of all atoms": 0.04}, "gap_eV": {"r²SCAN+rVV10": 1.64, "HSE06-D3(BJ)": 2.07}, "dipole_e_Å": 0.1}, {"state": "the settled product", "bonded_neighbours_Å": {"Si55": "Si42 2.36, Si47 2.36, Si54 2.41, Ge85 2.37", "Ge85": "H87 1.53, H86 1.53, H88 1.53, Si55 2.37"}, "loewdin_charges_e": {"Si55": 0.04, "Ge85": 0.25, "mean of all atoms": 0.04}, "gap_eV": {"r²SCAN+rVV10": 1.7, "HSE06-D3(BJ)": 2.13}, "dipole_e_Å": 0.03}], "notes_on_the_results": {"doubts": ["Its path stops while the new Si–Ge bond is still long, and the product that is given is the finished one. No barrier between the two was searched for, so the rate is an upper limit."]}}], "other_sorts_that_were_searched": [{"sort": "scission of its Ge–GeH₃ bond", "equation": "Ge₂H₆ → GeH₃* + GeH₃*", "outcome": "The potential ranked it behind those above, so DFT didn't follow it."}], "rates": {"about": "Rates are by transition-state theory, from each named method's energies on r²SCAN+rVV10's structures, with a value for each temperature. The spread is the range of the methods' logarithms. rev-vdW-DF2 and optB88-vdW are close kin, so their agreement shows little. Gases are ideal, with their translation, rigid rotation, symmetry number and spin. Calculated vibrations are r²SCAN+rVV10's harmonic ones, of the whole molecule and of the surface's light atoms that it engages. A small imaginary one counts as real, and any under 50 cm⁻¹ is raised to that. Estimated vibrations come from a rule of ours, which turns a gas's rigid motions into soft vibrations and is fitted to calculated ones, so their prefactors are only typical ones. On 919 calculated states, most of them outside that fit, it misses the free energy's thermal part by 12% on average (about 13-fold in a rate at 280 °C), and by far more with bulky ligands, so it's shifted to match a like calculated state where there is one. Every site is taken to cover 0.2 nm², to match the calculated one, to ignore its neighbours and to trap each molecule that strikes it while it's empty. Desorption follows from that by detailed balance. “At once” marks a constant over kT/h, about 10¹³ s⁻¹, where this theory fails and no spread is given. A reaction's rate is how fast an unreacted site is converted for good, if that were its only reaction. A product can fall back until its by-product leaves, or until a further step uses it up, which is assumed to take a second. Only the time that a site spends unreacted is counted, so a rate can exceed that step's. The rate includes the wait for a molecule, so it can't exceed the collisions, and methods that all reach that limit may still differ on the barrier. Tunnelling, other conformers and a weakly bound molecule's free gliding are left out, so the spread isn't the whole error. These are single steps on an ideal face, and not rates of growth.", "celsius": [150, 250, 350, 450], "gas_pressure_Pa": 10, "log10_collisions_with_a_site_per_second": [4.3, 4.3, 4.2, 4.2], "the_whole_molecule": {"vibrations": "calculated", "entropy_of_adsorption_J_per_mol_K_at_250_C_and_1_bar": -149, "desorption": {"log10_rate_constant_per_second": {"r²SCAN+rVV10": ["at once", "at once", "at once", "at once"], "rev-vdW-DF2": ["at once", "at once", "at once", "at once"], "optB88-vdW": [11.6, 12.4, 13.0, "at once"], "HSE06-D3(BJ)": [10.6, 11.6, 12.3, 12.8], "ωB97M-V": [11.2, 12.1, 12.7, 13.1]}}, "log10_share_of_sites_taken_if_it_did_not_react": {"r²SCAN+rVV10": [-8.6, -9.2, -9.6, -9.9], "rev-vdW-DF2": [-8.7, -9.3, -9.7, -9.9], "optB88-vdW": [-7.3, -8.2, -8.7, -9.1], "HSE06-D3(BJ)": [-6.3, -7.4, -8.1, -8.5], "ωB97M-V": [-6.9, -7.8, -8.4, -8.9], "spread": [2.4, 1.9, 1.6, 1.4]}}, "reactions": [{"equation": "Ge₂H₆ → GeH₂(GeH₃)* + H*, opening one of the face's Si–Si bonds", "vibrations": "calculated", "over_its_transition_state_from_the_bound_molecule": {"log10_prefactor_per_second_at_250_C": 12.8, "arrhenius_activation_energy_eV_at_250_C": {"r²SCAN+rVV10": 2.19, "rev-vdW-DF2": 2.04, "optB88-vdW": 2.08, "HSE06-D3(BJ)": 2.18, "ωB97M-V": 2.58}, "log10_rate_constant_per_second": {"r²SCAN+rVV10": [-13.3, -8.3, -4.9, -2.5], "rev-vdW-DF2": [-11.5, -6.8, -3.7, -1.4], "optB88-vdW": [-12.0, -7.2, -4.0, -1.7], "HSE06-D3(BJ)": [-13.2, -8.2, -4.8, -2.4], "ωB97M-V": [-18.0, -12.1, -8.1, -5.2], "spread": [6.5, 5.3, 4.4, 3.8]}}, "log10_reverse_rate_constant_per_second": {"r²SCAN+rVV10": [-15.0, -9.7, -6.0, -3.4], "rev-vdW-DF2": [-13.2, -8.2, -4.8, -2.4], "optB88-vdW": [-14.1, -9.0, -5.5, -2.9], "HSE06-D3(BJ)": [-14.7, -9.4, -5.8, -3.2], "ωB97M-V": [-19.2, -13.1, -8.9, -5.9], "spread": [6.0, 4.9, 4.1, 3.5]}, "log10_chance_that_a_colliding_molecule_reacts_before_it_leaves": {"r²SCAN+rVV10": [-26.3, -21.9, -18.8, -16.6], "rev-vdW-DF2": [-24.5, -20.4, -17.6, -15.5], "optB88-vdW": [-23.6, -19.7, -17.0, -15.0], "HSE06-D3(BJ)": [-23.8, -19.9, -17.1, -15.2], "ωB97M-V": [-29.2, -24.2, -20.8, -18.3], "spread": [5.6, 4.5, 3.8, 3.3]}, "log10_rate_per_site_per_second_if_it_were_the_only_reaction": {"r²SCAN+rVV10": [-21.9, -17.6, -14.6, -12.4], "rev-vdW-DF2": [-20.1, -16.1, -13.4, -11.3], "optB88-vdW": [-19.3, -15.4, -12.8, -10.8], "HSE06-D3(BJ)": [-19.5, -15.6, -12.9, -10.9], "ωB97M-V": [-24.8, -19.9, -16.5, -14.1], "spread": [5.5, 4.5, 3.7, 3.3]}}, {"equation": "Si–H* + Ge₂H₆ → Si–GeH₂(GeH₃)* + H₂", "vibrations": "calculated and estimated", "over_its_transition_state_from_the_bound_molecule": {"log10_prefactor_per_second_at_250_C": 13.0, "log10_rate_constant_per_second": {"r²SCAN+rVV10": [-13.7, -8.6, -5.2, -2.6], "rev-vdW-DF2": [-10.8, -6.3, -3.2, -0.9], "optB88-vdW": [-11.7, -7.0, -3.8, -1.4], "HSE06-D3(BJ)": [-14.8, -9.5, -5.9, -3.3], "ωB97M-V": [-20.5, -14.1, -9.8, -6.6], "spread": [9.7, 7.8, 6.6, 5.7]}}, "log10_rate_per_site_per_second_if_it_were_the_only_reaction": {"r²SCAN+rVV10": [-22.4, -17.9, -14.8, -12.5], "rev-vdW-DF2": [-19.5, -15.6, -12.9, -10.9], "optB88-vdW": [-19.0, -15.1, -12.5, -10.6], "HSE06-D3(BJ)": [-21.1, -16.9, -14.0, -11.8], "ωB97M-V": [-27.4, -21.9, -18.2, -15.5], "spread": [8.4, 6.8, 5.7, 4.9]}}, {"equation": "Si–H* + Ge₂H₆ → Si–GeH₃* + GeH₄", "vibrations": "calculated and estimated", "over_its_transition_state_from_the_bound_molecule": {"log10_prefactor_per_second_at_250_C": 12.7, "log10_rate_constant_per_second": {"r²SCAN+rVV10": [-14.9, -9.6, -6.0, -3.4], "rev-vdW-DF2": [-12.4, -7.6, -4.3, -2.0], "optB88-vdW": [-13.1, -8.2, -4.8, -2.4], "HSE06-D3(BJ)": [-15.5, -10.1, -6.4, -3.8], "ωB97M-V": [-19.7, -13.5, -9.3, -6.2], "spread": [7.3, 5.9, 5.0, 4.2]}}, "log10_rate_per_site_per_second_if_it_were_the_only_reaction": {"r²SCAN+rVV10": [-23.5, -18.9, -15.7, -13.4], "rev-vdW-DF2": [-21.0, -16.9, -14.0, -11.9], "optB88-vdW": [-20.4, -16.4, -13.6, -11.5], "HSE06-D3(BJ)": [-21.8, -17.4, -14.5, -12.3], "ωB97M-V": [-26.5, -21.3, -17.7, -15.1], "spread": [6.1, 4.9, 4.1, 3.6]}}, {"equation": "Si–H* + Ge₂H₆ → Si–GeH₃* + GeH₄", "vibrations": "calculated and estimated", "over_its_transition_state_from_the_bound_molecule": {"log10_prefactor_per_second_at_250_C": 12.7, "log10_rate_constant_per_second": {"r²SCAN+rVV10": [-14.9, -9.6, -6.0, -3.4], "rev-vdW-DF2": [-12.4, -7.6, -4.3, -2.0], "optB88-vdW": [-13.1, -8.2, -4.9, -2.4], "HSE06-D3(BJ)": [-15.4, -10.0, -6.4, -3.7], "ωB97M-V": [-19.6, -13.5, -9.3, -6.2], "spread": [7.2, 5.9, 5.0, 4.2]}}, "log10_rate_per_site_per_second_if_it_were_the_only_reaction": {"r²SCAN+rVV10": [-23.5, -18.9, -15.7, -13.3], "rev-vdW-DF2": [-21.0, -16.9, -14.0, -11.9], "optB88-vdW": [-20.4, -16.4, -13.6, -11.5], "HSE06-D3(BJ)": [-21.7, -17.4, -14.4, -12.3], "ωB97M-V": [-26.5, -21.3, -17.7, -15.1], "spread": [6.1, 4.9, 4.1, 3.6]}}]}, "run_times": ["placing of the adsorbate's starts, by geometry alone: 3 s on 4 vCPUs (AMD EPYC).", "relaxations with a learned potential, and not DFT, 2 runs (88 atoms): 1 to 20 s each on one shared H100.", "anneals by molecular dynamics, and relaxations with a learned potential, and not DFT, 5 runs (83 to 88 atoms): 23 to 50 s each on one shared H100.", "search for poses with the learned potential PET-MAD-S 1.6.0 and D3 (88 atoms): 1,165 s on 16 vCPUs (AMD EPYC).", "r²SCAN+rVV10 relaxation, with the learned potential PET-MAD choosing the steps, 19 runs (80 to 88 atoms): 30 to 142 s each on 16 vCPUs (AMD EPYC, Intel Xeon).", "r²SCAN+rVV10 single point, with a search for lower electronic states, 26 runs (80 to 88 atoms): 46 to 232 s each on 16 vCPUs (AMD EPYC, Intel Xeon).", "r²SCAN+rVV10 relaxation of a molecule in the DFT code, with the learned potential PET-MAD choosing the steps, 4 runs (2 to 8 atoms): 21 to 41 s each on 8 vCPUs (Intel Xeon).", "r²SCAN+rVV10 single point of a molecule in the DFT code, with a search for lower electronic states, 4 runs (2 to 8 atoms): 27 to 78 s each on 8 vCPUs (Intel Xeon).", "search for the step's paths with the learned potential PET-MAD and D3(BJ), 5 runs (88 atoms): 2,582 to 6,331 s each on 16 vCPUs (AMD EPYC, Intel Xeon).", "first guesses at the step's saddles with the learned potential PET-MAD and D3(BJ), 5 runs (88 atoms): 151 to 401 s each on 16 vCPUs (AMD EPYC, Intel Xeon).", "searches for saddles and their ends with a learned potential, and not DFT, 15 runs (88 atoms): 10 to 301 s each on one shared H100.", "turning groups about their bonds, with no energies, 5 runs: 3 to 4 s each on 4 vCPUs (AMD EPYC).", "checks of the proposed structures with the learned potential PET-MAD and D3(BJ), 5 runs (88 atoms): 48 to 113 s each on 8 vCPUs (AMD EPYC).", "r²SCAN+rVV10 search for saddles and their ends in the DFT code, with the learned potential PET-MAD choosing the steps, 4 runs (88 atoms): 885 to 4,283 s each on 32 vCPUs (AMD EPYC, Intel Xeon).", "rev-vdW-DF2 single point of a molecule in the DFT code, with a search for lower electronic states, 4 runs (2 to 8 atoms): 13 to 31 s each on 8 vCPUs (Intel Xeon).", "optB88-vdW single point of a molecule in the DFT code, with a search for lower electronic states, 4 runs (2 to 8 atoms): 14 to 28 s each on 8 vCPUs (Intel Xeon).", "HSE06-D3(BJ) single point of a molecule in the DFT code, with a search for lower electronic states, 4 runs (2 to 8 atoms): 12 to 41 s each on 8 vCPUs (Intel Xeon).", "ωB97M-V single point of a molecule in the DFT code, with a search for lower electronic states, 4 runs (2 to 8 atoms): 41 to 155 s each on 8 vCPUs (Intel Xeon).", "rev-vdW-DF2 single point, with a search for lower electronic states, 5 runs (80 to 88 atoms): 31 to 93 s each on 16 vCPUs (AMD EPYC, Intel Xeon).", "optB88-vdW single point, with a search for lower electronic states, 5 runs (80 to 88 atoms): 35 to 145 s each on 16 vCPUs (AMD EPYC, Intel Xeon).", "HSE06-D3(BJ) single point, with a search for lower electronic states (80 atoms): 17 s on one H200.", "ωB97M-V single point, with a search for lower electronic states (80 atoms): 43 s on one H200.", "rev-vdW-DF2 single points on 3 structures in the DFT code, with a search for lower electronic states (88 atoms): 202 s on 16 vCPUs (Intel Xeon).", "optB88-vdW single points on 3 structures in the DFT code, with a search for lower electronic states (88 atoms): 324 s on 16 vCPUs (Intel Xeon).", "HSE06-D3(BJ) single points on 3 structures in the DFT code, with a search for lower electronic states (88 atoms): 1,062 s on 16 vCPUs (AMD EPYC).", "ωB97M-V single points on 3 structures in the DFT code, with a search for lower electronic states (88 atoms): 6,486 s on 16 vCPUs (Intel Xeon).", "search for the lowest product with the learned potential PET-MAD and D3(BJ), 3 runs (88 atoms): 195 to 267 s each on 16 vCPUs (AMD EPYC, Intel Xeon).", "HSE06-D3(BJ) single point, with a search for lower electronic states, 4 runs (83 to 88 atoms): 233 to 706 s each on 16 vCPUs (AMD EPYC, Intel Xeon).", "ωB97M-V single point, with a search for lower electronic states, 4 runs (83 to 88 atoms): 1,191 to 3,190 s each on 16 vCPUs (AMD EPYC, Intel Xeon).", "rev-vdW-DF2 single points on 4 structures in the DFT code, with a search for lower electronic states, 3 runs (88 atoms): 216 to 370 s each on 16 vCPUs (AMD EPYC, Intel Xeon).", "optB88-vdW single points on 4 structures in the DFT code, with a search for lower electronic states, 3 runs (88 atoms): 305 to 489 s each on 16 vCPUs (Intel Xeon).", "HSE06-D3(BJ) single points on 4 structures in the DFT code, with a search for lower electronic states, 3 runs (88 atoms): 1,703 to 2,085 s each on 16 vCPUs (Intel Xeon).", "ωB97M-V single points on 4 structures in the DFT code, with a search for lower electronic states, 3 runs (88 atoms): 9,546 to 11,967 s each on 16 vCPUs (Intel Xeon).", "r²SCAN+rVV10 force constants by finite differences in the DFT code, 11 runs (80 to 88 atoms): 92 to 1,987 s each on 16 vCPUs (AMD EPYC, Intel Xeon).", "r²SCAN+rVV10 force constants by finite differences in the DFT code (8 atoms): 173 s on 8 vCPUs (AMD EPYC).", "single points of a molecule or a capped cluster in HSE06-D3(BJ), ωB97M-V, r²SCAN+rVV10, in a triple-zeta basis, in the DFT code, 19 runs (2 to 22 atoms): 7 to 59 s each on 8 vCPUs (AMD EPYC, Intel Xeon).", "CCSD(T) of a molecule or a capped cluster in a triple-zeta basis, with MP2 in a quadruple-zeta one, in the DFT code, 7 runs (2 to 14 atoms): 14 to 146 s each on 8 vCPUs (AMD EPYC, Intel Xeon).", "CCSD(T) of a molecule or a capped cluster in a triple-zeta basis, with MP2 in a quadruple-zeta one, in the DFT code, 12 runs (17 to 22 atoms): 40 to 650 s each on 16 vCPUs (AMD EPYC, Intel Xeon)."]}